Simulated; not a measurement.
{"formula": "Cs3WF7", "space_group": "P4/mbm", "property": "Bader charges", "method": {"name": "r²SCAN+U (U = 3 eV on W), with Bader's analysis of the density", "program": "our DFT code", "known_error": "In our tests on over 100 crystals, our DFT code's and VASP's mean charges of an element differed by 0.01 e in the median, and by about 0.3 e at most, in perchlorates, where our DFT code's match a calculation with all the electrons."}, "notes": ["Sites are numbered by element in the order of the structure's list, and are given only where an element's atoms differ by 0.05 e or more.", "A Bader charge is not an oxidation state: in a salt it's usually smaller, and in an alloy it also counts how the atoms share the space.", "Our own script averages the atoms' charges, and gives any maximum of the density on a bond between two like atoms of a non-metal or metalloid to those atoms.", "The values leave out spin–orbit coupling.", "The remaining notes are on the crystal's structure and ground state.", "The gap in r²SCAN+U may be too narrow, but a U on Mo or W can also open a gap in a crystal that is really a metal.", "The magnetic orders were compared without spin–orbit coupling, which is strong on W, and can change which is lowest.", "r²SCAN+U can choose the wrong magnetic order, or give one to a crystal that really has none."], "caution": "The crystal's structure or ground state is in some doubt; see the notes after the results.", "values": {"mean_charges_e": {"Cs": 0.93, "W": 2.72, "F": -0.79}, "charges_of_unlike_sites_e": {"F1": -0.89, "F2": -0.76, "F3": -0.77}, "mean_basin_volumes_Å3": {"Cs": 35.4, "W": 11.4, "F": 16.4}}, "structure": {"cell": {"a": 8.414, "c": 6.552}, "sites": [["Cs", "2a", 0, 0, 0], ["Cs", "4h", 0.1913, 0.6913, 0.5], ["W", "2d", 0, 0.5, 0], ["F", "2b", 0, 0, 0.5], ["F", "4g", 0.1645, 0.6645, 0], ["F", "8k", 0.39, 0.89, 0.2282]], "relaxed_in": "r²SCAN+U (U = 3 eV on W)", "starting_structure": "a calculated one from the Alexandria database"}, "ground_state": {"method": "r²SCAN+U", "program": "our DFT code", "energy_above_hull_meV_per_atom": 4, "magnetic_order": "ferromagnetic", "kind_of_order_is_decided_in_this_method": false}, "notes_on_the_results": {"notes": ["The remaining notes are on the crystal's structure and ground state.", "The magnetic order is undecided, since the lowest states are too close to rank with confidence."]}, "run_times": {"this_property": ["Our DFT code, r²SCAN+U single point with Bader charges (22 atoms, 96 k-points, spin-polarised): 28 s on 16 vCPUs (Intel Xeon)."]}}